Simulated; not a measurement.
{"formula": "VRh2Cu", "space_group": "Fm-3m", "property": "orbital make-up of the electronic states", "method": {"name": "r²SCAN, with Löwdin's projections of the states", "program": "our DFT code", "known_error": "In our tests on 61 crystals, our DFT code and VASP agreed within 0.05 eV on a centre and 1 point on a share nine times in ten, but another choice of orbitals often changes a share by 10 to 60% of itself, and typically moves a centre by 0.1 eV, or by 0.3 for an early metal's d and 0.7 for a metal's p."}, "notes": ["Our DFT code projects the states on free atoms' orbitals, made orthogonal by Löwdin's method, and our own script averages over energy, so counts and shares are approximate.", "A shell's centre is the mean energy of the middle 80% of its filled states, over all its element's atoms, and its marks are the means around their 10% and 90% points. Its count includes its share of the bonds, so a formally empty shell has one too.", "Energies are from the Fermi level, and states are counted down to −12 eV, or −17 for V 3d. A shell may have gaps between its marks, so its centre is a mean and needn't be a level. Weight in a distant band can pull a mark far out, and the centre too.", "Densities of states are of both spins, and are converged to about 5%, except beside narrow peaks and in dips. Those at the Fermi level are averaged over about 0.1 eV, so beside a steep edge they take in its tail.", "The rest of the states lies in shells that aren't named, such as most elements' outer s, or in no orbital, as between the atoms. Most metals' empty p shells aren't projected on, so their neighbours' counts and shares take in part of that weight."], "values": {"filled_shells": {"V 3d": {"electrons_per_atom": 3.7, "centre_eV": -2.88, "lower_mark_eV": -5.2, "upper_mark_eV": -0.8}, "Rh 4d": {"electrons_per_atom": 8.3, "centre_eV": -3.32, "lower_mark_eV": -5.3, "upper_mark_eV": -1.1}, "Cu 3d": {"electrons_per_atom": 9.7, "centre_eV": -2.79, "lower_mark_eV": -4.6, "upper_mark_eV": -1.3}}, "states_at_the_fermi_level_per_eV_per_atom": 0.25, "mean_states_per_eV_per_atom_in_ranges_from_the_fermi_level": {"−1.5 to 0 eV": 0.93, "−0.3 to 0 eV": 0.16, "0 to 0.3 eV": 0.71, "0 to 1.5 eV": 1.35}, "shares_at_the_fermi_level_percent": {"Rh 4d": 55, "V 3d": 35, "Cu 3d": 3, "the rest": 7}, "states_at_the_fermi_level_per_eV_per_atom_of_its_element": {"V 3d": 0.35, "Rh 4d": 0.27, "Cu 3d": 0.026}}, "structure": {"cell": {"a": 5.918}, "sites": [["V", "4a", 0, 0, 0], ["Rh", "8c", 0.25, 0.25, 0.25], ["Cu", "4b", 0.5, 0.5, 0.5]], "relaxed_in": "r²SCAN", "starting_structure": "a calculated one from the Alexandria database"}, "ground_state": {"method": "r²SCAN", "program": "our DFT code", "energy_above_hull_meV_per_atom": 6, "magnetic_order": "none"}, "notes_on_the_results": {"notes": ["Within 1.5 eV of the Fermi level the density of states, per eV and atom and averaged over about 0.1 eV, is highest (2.47) at +1.05 eV. It stays above half of that from +0.33 to +1.18 eV. Within 1.5 eV of the Fermi level it is lowest (0.15) at −0.15 eV.", "The remaining notes are on the crystal's structure and ground state.", "The crystal lies 6 meV per atom above another structure of this formula, one from Alexandria in space group Pmmn."]}, "run_times": {"this_property": ["Our DFT code, r²SCAN single point with density of states (4 atoms, 10×10×10 k-mesh, 19×19×19 k-mesh for the density of states): 12 s on 4 vCPUs (AMD EPYC)."]}}